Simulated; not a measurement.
{"property": "capture of carriers at a defect's level", "host": "α-quartz SiO₂", "formula": "SiO2", "space_group": "P3_221", "defect": "As on a site of Si next to a vacancy of Si", "symbol": "As_Si–v_Si", "level": "(-1/-2)", "series": ["Capture at the levels of As_Si–v_Si in α-quartz SiO₂", "Capture at the (-1/-2) level of As_Si in α-quartz SiO₂, alone and with a neighbouring defect", "Capture at the (-1/-2) level of v_Si in α-quartz SiO₂, alone and with a neighbouring defect"], "method": "Every value is calculated by DFT, and not measured, in our plane-wave PAW DFT code. Each is under its method's name: the screened hybrid HSE06; DD-r²SCAN, which is r²SCAN with a share of 1/ε∞ = 0.417 of unscreened exact exchange; the middle-range hybrid HISS; or plain r²SCAN, whose gap is too narrow. The cell has 144 sites, on r²SCAN's lattice, with one mean-value k-point and smooth cutoffs centred on 510 eV (HSE06 and HISS) and 540 eV (DD-r²SCAN and r²SCAN). Each charge's start came from a search of many sites, shapes and spins in r²SCAN and HSE06, on an earlier build. HSE06 relaxed those starts. To find two states that a downhill path joins, one charge's structure is then given the other charge and relaxed. Each method relaxed both states at those spins, and followed each along the line through the minima, with closed shells kept unpolarised. Lower electronic states were searched for at both minima's structures, and not at the other points. The points take a looser SCF tolerance than the default, which moved a test's energy by under 0.2 meV. Where the carrier leaves its orbital on the defect, the difference of the two curves is extended as a straight line. Levels have Kumagai and Oba's correction (Phys. Rev. B 89, 195205), and count from that method's own band edges. The ions beyond the cell are added, as a second vibration that a point charge displaces, to the relaxation energies, Huang–Rhys factors, light, barriers and cross-sections. Cross-sections follow Alkauskas, Yan and Van de Walle (Phys. Rev. B 90, 075202), on each method's anharmonic curves. All take HSE06's electron–phonon coupling with the bands within 26 meV of the edge, uncorrected for the cell's charge, and a point charge's Sommerfeld factor at HSE06's harmonic mean mass. That analysis is by our own code. There is no spin–orbit coupling, dispersion term, vibrational entropy or narrowing of the gap by vibrations.", "lab_check": {"result": "This kind missed most of the marks that were set before it was compared with measurements. Only its levels passed. The figures are HSE06's, mostly for Si, Ge and GaN, and no gate oxide or silicon nitride was checked.", "levels": "Passed in HSE06 and DD-r²SCAN, and missed in the other two. 55 of 57 were found, and missed by 0.13 eV on average (10% of the gap), and by up to 0.67. DD-r²SCAN's missed by 0.13, HISS's by 0.18 and r²SCAN's by 0.28. Differences within a host missed by 0.14 eV, which is 90% of their mean size, though those over 0.2 eV had the right sign in 93% of pairs. The only three in oxides (Ga₂O₃ and ZnO) were all about 0.4 eV too shallow (34 to 71% of their depth). HSE06's gaps of GaN and AlN are 8% too narrow, and the other hybrids' 5 to 16% too wide. Oxides' gaps may be further off.", "relaxation_energies": "Missed. 20 were too large by 0.17 eV on average (53% of the measured mean), as an offset and not a factor, and the other hybrids' were larger still. In GaN about 0.07 eV of that comes from how the measured ones are defined. Changes within a host were good to 28%, and those over 0.1 eV had the right sign in 96% of pairs. Ten phonon energies were 37% too low, largely as they leave out the ions beyond the cell.", "light": "Missed. All 16 energies were too low, by 0.45 eV on average (17%; DD-r²SCAN's missed by 12% and HISS's by 11%) and by up to 1.3 in ZnO, though changes over 0.2 eV within a host all had the right sign. Ten widths in GaN were within 11% on average, but their order was unreliable.", "cross_sections": "Missed badly. 30 of 44 got a value. The 16 that release under three times their relaxation energy were off by a median factor of 10, and by up to 10⁵. The other 14 were off by a median factor of about 6,000, and by up to 10¹⁰ or more, nearly all too low, as were all 7 at attractive centres.", "barriers": "Missed. The cross-sections' own had a value for only 11, which missed by 0.02 eV on average, or as much as their size. Of the 16 classical barriers on the curves, 8 were under 0.1 eV, and the rest were 0.12 to 2.3 eV. So a high barrier or a small cross-section here doesn't show that the real capture is slow."}, "known_error": "A random sample, of 69 levels of 25 defects, was repeated in HSE06 in a cell about twice as large, at one k-point. In gaps over 2 eV the levels moved by 0.3% of the gap on average, the relaxation energies by 1.5% of their mean and the barriers by 5% of theirs. In narrower gaps those were 1.3%, 7% and 27%, the last mostly in a few cases. Cross-sections typically moved under twofold, but at worst by over 10⁵ (in Ge). By the later, fuller set of those repeats, about one in nine distances between the minima, and one in seven Huang–Rhys factors, moved by 10% or more. Searching 26 crossings in all coordinates changed their barriers by about 20% of their mean, and lowered 5 by over 0.1 eV. In a small cell, VASP's HSE06 repeated 172 sums of the two relaxation energies to 0.3% of their mean in the wider gaps, and to 0.5% in the narrower. In one more it ended in another electronic state, and was 55% higher. A barrier that rests on an extended curve is rough. Searching 61 defects again, with three times the random moves, found a lower state at 7 of their 183 stable charges (4%).", "definitions": "Q is the mass-weighted distance along the straight line from the higher charge's minimum (x = 0) to the lower's (x = 1). A charge's relaxation energy is its energy at the other's structure above its own minimum. Its phonon energy is from the cell's curvature along Q about that minimum, and its Huang–Rhys factor counts the phonons in its relaxation. A barrier on the curves is the least classical energy at which the two states meet, with the carrier at its band's edge. Tunnelling or a crossing off the line can make a real activation energy far lower, and a repulsive centre's field adds to it. Marcus's is (released − λ)²/4λ, for the mean relaxation energy λ, where the two are within twofold. A capture is inverted if it releases more than the final charge's relaxation energy. Light's energies are vertical ones, between the level and that band's edge. They're given where they lie in the gap and both charges keep the carrier on the defect, and don't show that it glows. A width is at half height, for a Gaussian. It takes one vibration along the line for all those in the cell, and so is narrower than they would give wherever soft and stiff ones both take part. A cross-section is for direct capture by many phonons alone, into one final structure, and is the coefficient over √(3kT/m), with the density-of-states mass. It leaves out capture through excited or hydrogen-like states, other vibrations, Auger capture and light, so a real one can be far larger. The carrier is taken to be in its band, though many oxides trap holes by themselves. A host's atom between the sites, with an empty site beside it, has sometimes just swung aside by about 1 Å, with its bonds whole. A small v is a vacancy.", "notes_with_values_in_HSE06_unless_they_name_another_method": ["Some of these results are doubtful; see the notes after them."], "band_gap_eV": {"HSE06": 7.82, "DD-r²SCAN": 10.58, "HISS": 8.97, "r²SCAN": 6.61}, "level_above_valence_band_eV": {"HSE06": 5.25, "DD-r²SCAN": 6.86, "HISS": 6.1, "r²SCAN": 4.07}, "distance_between_the_minima_u½Å": {"HSE06": 8.07, "DD-r²SCAN": 10.41, "HISS": 9.44, "r²SCAN": 8.97}, "longest_move_of_an_atom_Å": {"HSE06": 0.9, "DD-r²SCAN": 1.4, "HISS": 1.23, "r²SCAN": 1.05}, "part_of_each_relaxation_energy_from_ions_beyond_the_cell_eV": 0.33, "states": [{"charge": -1, "net_spin_μB": 0, "structure_in_HSE06": "One O lies between the sites, with 2 Si at 1.61 to 1.62 Å. One Si lies between the sites, with 4 O at 1.60 to 1.63 Å. One O lies between the sites, with 2 Si at 1.60 to 1.63 Å. One O lies between the sites, with 1 O at 1.44 Å and 1 Si at 1.67 Å. One O lies between the sites, with 2 Si at 1.58 to 1.80 Å. One As lies on a 4-fold site of Si, with 4 O at 1.60 to 1.71 Å. One O lies between the sites, with 2 Si at 1.62 Å. A 4-fold site of Si is empty, 1.72 Å from the Si and 2.47 Å from the O. A 2-fold site of O is empty, 1.72 Å from the Si and 1.15 Å from the O. A 2-fold site of O is empty, 6.44 Å from the O, 2.65 Å from the Si and 1.55 Å from the O. A 2-fold site of O is empty, 1.66 Å from the O, 6.30 Å from the Si and 6.36 Å from the O. A 2-fold site of O is empty, 1.11 Å from the O. A 4-fold site of Si is empty, 5.63 Å from the O, 2.74 Å from the Si and 2.44 Å from the O. A 2-fold site of O is empty, 4.08 Å from the O, 4.14 Å from the Si and 3.87 Å from the O.", "relaxation_energy_eV": {"HSE06": 3.44, "DD-r²SCAN": 5.08, "HISS": 4.67, "r²SCAN": 2.73}, "phonon_energy_meV": {"HSE06": 37, "DD-r²SCAN": 38, "HISS": 37, "r²SCAN": 34}, "Huang_Rhys_factor": {"HSE06": 88.0, "DD-r²SCAN": 130.0, "HISS": 120.0, "r²SCAN": 73.0}}, {"charge": -2, "net_spin_μB": 1, "structure_in_HSE06": "One Si lies between the sites, with 4 O at 1.60 to 1.62 Å. One O lies between the sites, with 2 Si at 1.60 to 1.62 Å. One O lies between the sites, with 2 Si at 1.58 to 1.79 Å. One As lies on a 4-fold site of Si, with 4 O at 1.60 to 1.72 Å. A 4-fold site of Si is empty, 1.67 Å from the Si, 2.42 Å from the O and 5.10 Å from the O. A 2-fold site of O is empty, 1.70 Å from the Si, 1.08 Å from the O and 3.68 Å from the O. A 2-fold site of O is empty, 2.68 Å from the Si, 1.61 Å from the O and 1.46 Å from the O. A 4-fold site of Si is empty, 2.78 Å from the Si, 2.50 Å from the O and 2.74 Å from the O.", "relaxation_is_a_rough_one_from_an_extended_curve_in": "HSE06 and HISS", "relaxation_energy_eV": {"HSE06": 4.16, "DD-r²SCAN": 4.66, "HISS": 4.61, "r²SCAN": 3.62}, "phonon_energy_meV": {"HSE06": 18, "DD-r²SCAN": 20, "HISS": 18, "r²SCAN": 19}, "Huang_Rhys_factor": {"HSE06": 210.0, "DD-r²SCAN": 220.0, "HISS": 240.0, "r²SCAN": 180.0}}], "electron_capture": {"reaction": "As_Si–v_Si(-1) + e⁻ → As_Si–v_Si(-2)", "centre": "repulsive", "energy_released_eV": {"HSE06": 2.57, "DD-r²SCAN": 3.72, "HISS": 2.87, "r²SCAN": 2.54}, "barrier_on_the_curves_eV": {"DD-r²SCAN": 0.07}, "Marcus's_barrier_eV": {"HSE06": 0.1, "DD-r²SCAN": 0.07, "HISS": 0.17, "r²SCAN": 0.03}, "absorbed_light_that_frees_the_carrier_eV": {"HSE06": 6.0, "DD-r²SCAN": 8.8, "HISS": 7.54, "r²SCAN": 5.27}, "doubts_on_the_cross_section": "A point charge overstates the repulsion of so heavy or weakly screened a carrier.", "direct_multiphonon_cross_section_at_300_K_cm²": {"HSE06": 1.3e-21, "r²SCAN": 6.6e-21}, "in_HSE06": {"coupling_eV_per_u½Å": 0.021, "coupling_taken_at": "As_Si–v_Si(-2)", "Sommerfeld_factor_at_300_K": 3.5e-05, "coefficient_at_300_K_cm³_per_s": 2.1e-14, "cross_section_cm²": {"150 K": 2.5e-24, "450 K": 2.7e-20}, "its_activation_energy_near_300_K_eV": 0.21}}, "hole_capture": {"reaction": "As_Si–v_Si(-2) + h⁺ → As_Si–v_Si(-1)", "centre": "attractive", "energy_released_eV": {"HSE06": 5.25, "DD-r²SCAN": 6.86, "HISS": 6.1, "r²SCAN": 4.07}, "barrier_on_the_curves_eV": {"HSE06": "not found, as the level stops moving", "DD-r²SCAN": "not found, as the level stops moving", "HISS": "not found, as the level stops moving", "r²SCAN": "not found, as the level stops moving"}, "Marcus's_barrier_eV": {"HSE06": 0.14, "DD-r²SCAN": 0.2, "HISS": 0.12, "r²SCAN": 0.06}, "emitted_light_eV": {"HSE06": 1.82, "DD-r²SCAN": 1.78, "HISS": 1.43, "r²SCAN": 1.33}, "its_width_at_0_K_eV": {"HSE06": 0.55}, "no_cross_section": "No usable electron–phonon coupling was obtained."}, "agreement_between_methods": {"the_level_lies": {"in the gap's upper half": "HSE06, DD-r²SCAN, HISS and r²SCAN"}, "the_electron's_capture_is": {"not inverted": "HSE06, DD-r²SCAN, HISS and r²SCAN"}, "the_hole's_capture_is": {"inverted": "HSE06, DD-r²SCAN, HISS and r²SCAN"}, "range_of_λ_among_the_hybrids_as_percent_of_its_mean": 24}, "atoms_in_HSE06": {"orbital_that_takes_the_carrier": "By Löwdin's projections at x = 0.5 and one k-point, which can make like atoms differ, it has 45% on O1 (mostly p) and 42% on O6 (mostly p), and 3% on the half of the atoms that is furthest from the defect.", "bonds_and_near_distances_that_change_most_Å_from_-1_to_-2": ["O6–O1 1.437 → 2.251", "Si6–O6 1.684 → 1.575", "O5–O7 3.843 → 3.734", "Si3–O1 1.675 → 1.591", "O8–O7 2.869 → 2.815", "O6–O9 3.014 → 3.064", "Si6–O10 1.596 → 1.640", "O11–Si6 1.608 → 1.640", "Si2–O4 1.622 → 1.591"], "columns": "atom | place at x = 0, in Å from the defect's middle | move to x = 1, in Å | moments at x = 0 and 1, in μB | Bader charges likewise", "about_those_places": "The cell is periodic, and some of these atoms lie nearer to each other, or to the defect's middle, by their images in the next cell than by these places."}, "curves_in_HSE06": {"columns": "x | Q in u½Å | the cell's energy in eV above its own minimum, of As_Si–v_Si(-1) | of As_Si–v_Si(-2). Brackets mark a point that the curve leaves out, as one charge's electrons are changing their state there or before it, and a dash one that wasn't obtained.", "points": ["-0.43 | -3.44 | 2.610 | –", "-0.32 | -2.61 | 1.419 | –", "-0.22 | -1.79 | 0.625 | –", "-0.13 | -1.04 | 0.193 | (3.820)", "0.00 | 0.00 | 0.000 | (3.550)", "0.12 | 1.01 | 0.142 | 2.668", "0.25 | 2.02 | 0.494 | 1.751", "0.38 | 3.03 | 0.956 | 1.089", "0.50 | 4.03 | 1.452 | 0.638", "0.62 | 5.04 | 1.932 | 0.340", "0.75 | 6.05 | 2.368 | 0.148", "0.88 | 7.06 | 2.754 | 0.038", "1.00 | 8.07 | 3.104 | 0.000", "1.24 | 10.03 | (3.776) | 0.172", "1.44 | 11.63 | (4.488) | 0.649", "1.62 | 13.07 | – | 1.438", "1.80 | 14.49 | – | 2.632"]}, "host_crystal": {"primitive_cell_Å": ["4.9192 0.0000 0.0000", "-2.4596 4.2602 0.0000", "0.0000 0.0000 5.4160"], "supercell_matrix": [[-2, 1, 0], [-2, -3, 0], [2, 1, 2]], "nearest_image_Å": 13, "means_over_directions_in_r²SCAN": {"optical_permittivity": 2.4, "static_permittivity": 4.5, "mean_longitudinal_optical_phonon_meV": 124}, "masses_of_one_band_and_valley_in_HSE06": {"electron": {"density_of_states": 0.49, "harmonic_mean": 0.49}, "hole": {"density_of_states": 4.2, "harmonic_mean": 3.0}}}, "notes_on_the_results": {"notes_with_values_in_HSE06_unless_they_name_another_method": ["At the other charge's structure As_Si–v_Si(-1) has a lower electronic state than the one whose values are given: by 1.03 eV in HSE06 (net spin 0 μB), 3.01 eV in DD-r²SCAN (net spin 0 μB), 2.12 eV in HISS (net spin 0 μB) and 0.67 eV in r²SCAN (net spin 2 μB).", "As_Si–v_Si(-2) is never the lowest charge (a negative U), by at least 0.09 eV: -1 and -3 are equal at 5.17 eV from the valence band's edge.", "In HSE06, DD-r²SCAN, HISS and r²SCAN the level stops moving along the line before it reaches the valence band. An excited state, which an extended curve may follow, or other motions could still take it there, so this doesn't show that holes are captured slowly.", "In HSE06, DD-r²SCAN, HISS and r²SCAN an atom moves by over 0.6 Å, so one straight vibration describes the change only roughly.", "In DD-r²SCAN and HISS an atom ended over 0.25 Å from its start, so the values are for another structure than HSE06's.", "In r²SCAN the carrier changes its orbital on the defect between the minima. The curves keep to one orbital, so barriers beyond that change are less sure.", "A level that involves a strongly relaxed state can depend on the cell. "]}, "run_times": ["HSE06 relaxation and search for lower electronic states in our DFT code, 3 runs (143 atoms): 18 to 33 s each on one H100.", "HSE06 in our DFT code: both charges' relaxations, the points of both curves, and the searches for lower electronic states (143 atoms): 161 s on one H100.", "HSE06 relaxation of the perfect supercell, and band edges in the primitive cell, in our DFT code (144 atoms): 15 s on one H200.", "HSE06 electron–phonon couplings with the band edges in our DFT code (143 atoms): 107 s on one H100.", "DD-r²SCAN in our DFT code: both charges' relaxations, the points of both curves, and the searches for lower electronic states (143 atoms): 427 s on one H100.", "DD-r²SCAN relaxation of the perfect supercell, and band edges in the primitive cell, in our DFT code (144 atoms): 14 s on one H200.", "HISS in our DFT code: both charges' relaxations, the points of both curves, and the searches for lower electronic states (143 atoms): 323 s on one H100.", "HISS relaxation of the perfect supercell, and band edges in the primitive cell, in our DFT code (144 atoms): 24 s on one H200.", "r²SCAN in our DFT code: both charges' relaxations, the points of both curves, and the searches for lower electronic states (143 atoms): 984 s on 32 vCPUs (AMD EPYC 9755).", "r²SCAN relaxation of the perfect supercell, and band edges in the primitive cell, in our DFT code (144 atoms): 10 s on 32 vCPUs (AMD EPYC)."]}